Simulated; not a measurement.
{"formula": "PrNi2Sn2", "space_group": "I4/mmm", "property": "phonon-limited electrical resistivity", "method": {"name": "An attempt at harmonic phonons and their coupling to the electrons by linear response in r²SCAN, without spin–orbit coupling", "program": "our DFT code", "known_error": "In our tests, several metals that have been made had an imaginary phonon in PBEsol, and of the 48 that didn't, three had one in r²SCAN."}, "notes": ["The remaining notes are on the crystal's structure and ground state.", "A real form can lie above another if it is made at high pressure or temperature. DFT can also misrank two forms, as r²SCAN puts rutile above anatase, and hcp Co above bcc.", "Pr is calculated as trivalent, with its 4f electrons held in the core, so their moment and levels are left out. Its PAW file is pslibrary's, regenerated with an added f projector that was set by agreement with VASP.", "The ground state's values with spin–orbit coupling are our DFT code's without it, plus the changes that VASP finds in r²SCAN, since our DFT code can't add it with our PAW files that hold 4f electrons in the core."], "caution": "The crystal's structure or ground state is in some doubt; see the notes after the results.", "structure": {"cell": {"a": 4.427, "c": 10.414}, "sites": [["Pr", "2a", 0, 0, 0], ["Ni", "4d", 0, 0.5, 0.25], ["Sn", "4e", 0, 0, 0.3616]], "relaxed_in": "r²SCAN", "starting_structure": "a calculated one from the Materials Project"}, "values": {"resistivity_300K_microohm_cm": null}, "ground_state": {"method": "r²SCAN", "program": "our DFT code", "energy_above_hull_meV_per_atom": 45, "magnetic_order_without_4f_moments": "none"}, "notes_on_the_results": {"notes": ["No value is given. In r²SCAN it has an imaginary harmonic phonon, of 6.1i meV at q = (0, 0, 1) in the reciprocal axes of the cell that is given. The crystal may distort, or be held by its atoms' own motion, or the functional may be wrong. Over the two modes of that frequency, Ni has 59% of the atoms' mean square displacement and Sn 37%. That displacement is 100% in the plane of a and b. Of the mean square motion between Ni and its nearest neighbours (Sn), 1% is along the bonds and the rest across them.", "The remaining notes are on the crystal's structure and ground state.", "The crystal lies 45 meV per atom above another structure of this formula, one built by analogy with a form of NdNi₂Sn₂, in space group P4/nmm."]}, "run_times": {"this_property": ["Our DFT code, r²SCAN single point, 2 runs (5 atoms): 8 s (75 k-points) and 18 s (864 k-points) on 4 vCPUs (Intel Xeon).", "Our DFT code, r²SCAN relaxation (5 atoms, 400 k-points, 5 steps): 25 s on 4 vCPUs (Intel Xeon).", "Our DFT code, r²SCAN DFPT electron–phonon coupling with its ground state, Boltzmann resistivity and Eliashberg equations, stopped early after an imaginary phonon (5 atoms, 432 k-points, 16-point q-mesh): 82 s on 60 vCPUs (Intel Xeon).", "Together these used 85 vCPU-minutes."]}}